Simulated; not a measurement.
{"formula": "NdRh2P2", "space_group": "P4/nmm", "property": "surface energy and work function", "of": {"face": "(0 0 1)", "terminations": ["half a plane of P, with Nd at 1.15 Å beneath it as cut", "half a plane of P, with 2 Rh at 1.32 Å beneath it as cut"]}, "method": {"name": "r²SCAN on a slab", "program": "our DFT code", "known_error": "In our r²SCAN tests, work functions were 0.2 eV too low on average and up to 0.7 (37 faces of 16 crystals), and five elements' mean surface energies within 21% of measurement; compounds' are untested."}, "notes": ["The surface stress is rough: in our test on one face of a metal, it went from 0.8 to 1.9 N/m with the mesh and the thickness.", "The cut leaves half of one plane on each side, and a face that ends in a whole plane can have very different values.", "The slab's two sides differ, so its energy and stress are their means, and any pair of numbers is in the order of the terminations.", "The slab is bare and stoichiometric. A learned potential (PET-OMat) chose its cut and starting positions, from which r²SCAN relaxed it, with its middle held. A reconstruction may have been missed, and no other thickness was tried.", "The remaining notes are on the crystal's structure and ground state.", "Nd is calculated as trivalent, with its 4f electrons held in the core, so their moment and levels are left out. Its PAW file is pslibrary's, regenerated with an added f projector that was set by agreement with VASP."], "caution": "The crystal's structure or ground state is in some doubt; see the notes after the results.", "values": {"mean_surface_energy_J_per_m2": 1.49, "work_function_eV": [4.19, 4.8], "mean_tensile_surface_stress_averaged_over_directions_N_per_m": -0.2, "outer_atoms_move_out_from_slab_middle_A": [{"P": -0.09}, {"P": -0.44}]}, "structure": {"origin_choice": 2, "cell": {"a": 4.158, "c": 9.539}, "sites": [["Nd", "2c", 0.25, 0.25, 0.2582], ["Rh", "2a", 0.75, 0.25, 0], ["Rh", "2c", 0.25, 0.25, 0.6108], ["P", "2b", 0.75, 0.25, 0.5], ["P", "2c", 0.25, 0.25, 0.862]], "relaxed_in": "r²SCAN", "starting_structure": "a calculated one from the Materials Project", "slab": {"atoms": 40, "thickness_A": 19.1, "surface_cell": {"a": 5.88, "b": 5.88, "gamma": 90.0}}}, "ground_state": {"method": "r²SCAN", "program": "our DFT code", "energy_above_hull_meV_per_atom": 8, "magnetic_order_without_4f_moments": "none"}, "notes_on_the_results": {"notes": ["The cut breaks 23.1 Nd–Rh (3.22 Å), 14.5 Rh–P (2.40 to 2.46 Å) and 11.6 Nd–P (3.16 Å) bonds per nm², for the two new faces together.", "Another cut of this face gives 1.69 J/m², as the mean of its two sides.", "The remaining notes are on the crystal's structure and ground state.", "Learned potentials relaxed some other structures of this formula and put them higher, and DFT didn't calculate them, so one may still be lower."]}, "run_times": {"this_property": ["The learned potential PET-OMat, first guess at the structure, which DFT may not use (10 atoms): 11 s on 4 vCPUs (AMD EPYC).", "The learned potential PET-OMat, screening and relaxations of candidate slabs, 3 runs (at most 112 atoms): from 45 s (1 face) to 4.5 min (13 faces) on 16 vCPUs (AMD EPYC), summing to 6.1 min.", "Our DFT code, r²SCAN relaxation in a fixed cell, 5 runs (cell with vacuum): from 21 s (20 atoms, 81 k-points, 4 steps) to 45 s (40 atoms, 49 k-points, 6 steps) on 16 vCPUs (AMD EPYC), summing to 3.1 min.", "Our DFT code, r²SCAN single point, 9 runs: from 9 s (10 atoms, 1,183 k-points) to 53 s (40 atoms, 100 k-points, cell with vacuum) on 16 vCPUs (AMD EPYC), summing to 4.5 min.", "Together these used 3.7 vCPU-hours.", "These runs were for 5 cuts of its faces together."]}}